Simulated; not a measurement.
{"formula": "MoSeS", "space_group": "P-6m2", "property": "band gap", "method": {"name": "HSE06, without phonons or spin–orbit coupling, but for the values that name the coupling", "program": "dft"}, "values": {"band_gap_eV": 0.99, "gap_type": "indirect", "valence_top_at": "Γ", "conduction_bottom_at": "K", "least_direct_gap_eV": 1.1, "least_direct_gap_at": "K", "band_gap_with_spin_orbit_eV": 0.98}, "measured": ["Measured on MoSeS (P3m1): optical gap 1.78 eV (film, 1 layer, 0 K, photoluminescence of the neutral exciton).", "Measured on MoSSe (P3m1): optical gap 1.68 eV (film, 1 layer, photoluminescence).", "Measured on MoSSe (Janus 1H monolayer, P3m1): optical gap 1.75 eV (monolayer, 77 K, photoluminescence)."], "structure": {"cell": {"a": 3.237, "c": 12.766}, "sites": [["Mo", "1a", 0, 0, 0], ["Mo", "1d", "1/3", "2/3", 0.5], ["Se", "2g", 0, 0, 0.3683], ["S", "2h", "1/3", "2/3", 0.1204]], "relaxed_in": "r²SCAN+rVV10", "starting_structure": "a calculated one from the Alexandria database"}, "ground_state": {"method": "r²SCAN+rVV10", "program": "dft", "energy_above_hull_meV_per_atom": 13, "band_gap_eV": 0.65, "magnetic_order": "none"}, "notes_on_the_results": {"notes": ["The gap with spin–orbit coupling is HSE06's, less the 0.01 eV that the coupling takes from the gap in r²SCAN on this structure."], "on_the_method": {"known_error": "In our tests on 27 semiconductors to which it gave under 1 eV, HSE06 missed the measured gap by 0.2 eV on average."}}, "run_times": {"this_property": ["HSE06 single point with band energies (6 atoms, 243 k-points, bands at 4 k-points): 25 s on 16 vCPUs (AMD EPYC).", "HSE06 single point (6 atoms, 243 k-points): 22 s on 16 vCPUs (AMD EPYC).", "r²SCAN single point, 2 runs (6 atoms): 5 s (98 k-points) and 7 s (432 k-points) on 4 vCPUs (AMD EPYC).", "r²SCAN single point with band energies, 2 runs (6 atoms, 300 k-points): 6 s (bands at 13 k-points) and 13 s (bands at 124 k-points) on 4 vCPUs (AMD EPYC).", "r²SCAN+SOC single point with band energies (6 atoms, 243 k-points, with a search for the band edges over many further k-points): 11 s on 16 vCPUs (AMD EPYC).", "Together these used 18 vCPU-minutes.", "Of these, the runs added for a study of the band edges with spin–orbit coupling (methods run: r²SCAN, r²SCAN+SOC) used 5.0 vCPU-minutes.", "A calculation may also rest on runs that weren't added for it."]}}